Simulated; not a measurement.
{"formula": "Mg2CdOsO6", "space_group": "R3", "property": "band gap", "method": {"name": "HSE06, without phonons or spin–orbit coupling", "program": "dft", "known_error": "In our one test on a magnet of a 4d or 5d metal HSE06's gap was about 2 eV wider than the measured one, and in 44 magnetic insulators of 3d metals it missed by 0.7 eV on average."}, "notes": ["The least direct gap is taken within one spin.", "HSE06's band edges were sought on its k-mesh, at points where the ground state's bands lie at or near their edges, and where its own levels pointed to a narrower gap. So a place that symmetry doesn't fix is usually taken from those bands, and is only rough.", "HSE06 with spin–orbit coupling isn't set up here for magnets.", "Spin–orbit coupling, which is left out, may change this gap.", "Coordinates of k are in the reciprocal axes of the conventional cell.", "The remaining notes are on the crystal's structure and ground state.", "Without a U, r²SCAN can turn an insulating oxide or halide with moments into a metal.", "The magnetic orders were compared without spin–orbit coupling, which is strong on Os, and can change which is lowest.", "r²SCAN can give a metal moments that are too large, or that the real one lacks, and can choose the wrong order."], "caution": "Some of these results are doubtful; see the notes after them.", "structure": {"cell": {"a": 5.244, "c": 14.18}, "sites": [["Mg", "3a", 0, 0, 0], ["Mg", "3a", 0, 0, 0.4911], ["Cd", "3a", 0, 0, 0.2127], ["Os", "3a", 0, 0, 0.6926], ["O", "9b", 0.0123, 0.3229, 0.7586], ["O", "9b", 0.0309, 0.7341, 0.6032]], "relaxed_in": "r²SCAN", "starting_structure": "a calculated one from the Alexandria database"}, "values": {"band_gap_eV": 0.69, "gap_type": "indirect", "valence_top_at": "zone-boundary point k = (0.5, 0, 0.5)", "conduction_bottom_at": "Γ", "least_direct_gap_eV": 0.76, "least_direct_gap_at": "near k = (0, 0, 0.4)", "band_gap_with_spin_orbit_eV": null}, "ground_state": {"method": "r²SCAN", "program": "dft", "energy_above_hull_meV_per_atom": 36, "band_gap_eV": 0.0, "band_gap_with_spin_orbit_eV": 0.0, "magnetic_order": "ferromagnetic"}, "notes_on_the_results": {"notes": ["Both edges belong to the majority spin.", "HSE06 can hold up moments and open a false gap in a compound of a 4d or 5d metal that is really a metal, as many ruthenates and molybdates are.", "The structure was relaxed as a metal's, since r²SCAN leaves it no gap.", "The remaining notes are on the crystal's structure and ground state.", "The gap depends on the magnetic order: on the k-points of the final runs in r²SCAN, an order with opposed spins at +6.0 meV per Os has a gap of about 0.3 eV, where the given order has none.", "The Os ions lie on a symmetry axis and, by a rough count from the net moment, may have their d level partly filled. Uniform strains that split it led to no clearly lower state, but no run started from a Jahn–Teller distortion that alternates from ion to ion. So r²SCAN could have missed a gap that needs such a distortion, or an order of the orbitals or charges."]}, "run_times": {"this_property": ["HSE06 single point with band energies, 3 runs (10 atoms, 5×5×5 k-mesh, spin-polarised): from 32 s (bands at 6 k-points) to 36 s (bands at 9 k-points) on 16 vCPUs (AMD EPYC), summing to 1.7 min.", "PBEsol+U single point, 6 runs (10 atoms, 25 k-points, spin-polarised): 6 to 12 s each on 4 vCPUs (Intel Xeon), summing to 58 s.", "PBEsol+U search for the lowest filling of the orbitals (10 atoms, 25 k-points, spin-polarised, light settings): 55 s on 4 vCPUs (Intel Xeon).", "Together these used 35 vCPU-minutes."]}}